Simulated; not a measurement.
{"material": "MgAg on AlN(0001)", "family": "contacts to nitride semiconductors", "design": {"semiconductor": "AlN", "face": "(0001)", "contact": "MgAg"}, "name": "MgAg on AlN(0001)", "semiconductor": "AlN", "semiconductor_face": "(0001)", "contact": "MgAg", "contact_structure": "relaxed from COD 1509456", "contact_space_group": "Pm-3m", "spin": "none, so any magnetic order is left out", "terminating_element": null, "segregated_element": null, "method": "Periodic cells of alternating semiconductor and contact, each with two interfaces and its own orientation of the contact, which takes the strain. The learned potential PET-MAD chose each cell's endings and arrangement. Our DFT code then relaxed all but the semiconductor's middle in r²SCAN (PAW, 480 eV). A barrier joins r²SCAN's Fermi level to the bulk's HSE06 band edges through the electrostatic potential in that middle, with spin–orbit coupling in the valence edge. It is the named face's, and the interface energy is the mean of that face's and the opposite one's. The interface energy is against the bulk semiconductor and the strained contact, whose strain energy is the learned potential's, at the chemical potentials given, which are in the middle of any range that is left free, and against the pure element for any added atoms. That with no reservoir has each cell at the potentials that favour it least, of those that the two crystals allow. A relaxation has settled once its forces are under 0.12 eV/Å and the next step promises under 0.03 eV, or once they are under 0.35 eV/Å and two steps have gained under 0.03 eV.", "check_against_measurements": {"summary": "This method failed its comparison with measurements on such contacts. Against published electron barriers of 13 contacts on GaN and AlN, it was 1.16 eV off (root mean square), though studies of n-type and p-type layers differ by more than that among themselves. Within one study, the difference between two contacts was 1.00 eV off, which is worse than the 0.42 eV of predicting none. AlGaN₂, BN, most compounds and interface energies are unchecked. That comparison came before the search was made to favour stoichiometric faces, and a rerun of most of its cases was still worse than predicting none. The calculated gaps of GaN and AlN are 3.15 and 5.61 eV, against a measured 3.43 (Liu et al., MRS Proceedings) and 6.02 (Physical Review B 82, 075208, 2010). So these values are this method's, and aren't known to be a real contact's.", "properties": {}}, "notes": ["on this polar face the barrier is rough, as the potential's slope in the semiconductor's middle is followed in a straight line to the face", "every interface is clean and at 0 K; the search lets the outer 3 to 4 Å of each crystal mix, which for a reactive metal can take up most or all of the contact, as that may be only 11 Å thick", "the search is short and can miss the lowest arrangement, and the barriers have no image lowering or band bending", "the k-mesh is shifted to leave out the zone's centre, so states at a band's very edge aren't sampled; a negative barrier means that the Fermi level lies in the band, and its size is rough", "VASP supplied the band edges' small steps from the k-mesh to the true extrema, and the spin–orbit shift", "in choosing the cells, any more or less N than a stoichiometric face has was priced at whichever end of the semiconductor's range of chemical potentials favours it least", "the search could add or remove outer atoms, so the element that meets the contact needn't be the one that usually ends this face"], "caution": "Some of these results are doubtful; see the notes after them.", "electron_barrier_eV": 2.43, "hole_barrier_eV": 3.17, "hse06_band_gap_eV": 5.61, "interface_energy_J_per_m2": 1.84, "interface_energy_with_no_reservoir_J_per_m2": 1.87, "values_are": "means over the cells", "cells_without_a_result": 0, "barrier_standard_error_eV": 0.19, "barrier_standard_error_is": "from the 0.27 eV by which such a contact's cells usually scatter", "chemical_potentials_against_the_elements_eV": {"Al": -1.63, "N": -1.63, "Mg": -0.21, "Ag": -0.21}, "cells": [{"contact_face": "(111)", "contact_strains_percent": [1.6, 1.6], "area_angstrom2": 58.5, "formula": "Ag20Al63Mg21N63", "electron_barrier_eV": 2.45, "hole_barrier_eV": 3.16, "interface_energy_J_per_m2": 1.77, "rough_electron_barrier_at_the_opposite_face_eV": 2.24, "k_mesh": [4, 4, 1], "largest_force_eV_per_angstrom": 0.091, "relaxation_settled": true, "thickest_mixed_layer_angstrom": 0.0, "contact_atoms": 41, "contact_atoms_over_3.6_angstrom_from_the_semiconductors": 26, "structure_from_the_learned_potential": {"lattice_angstrom": [[-1.553, 8.069, 0.0], [-6.212, -5.38, 0.0], [-0.778, -4.58, 36.12]], "species": ["Ag", "Ag", "Ag", "Mg", "Ag", "Ag", "Mg", "Mg", "Mg", "Mg", "Mg", "N", "N", "N", "N", "N", "N", "N", "Al", "Al", "Al", "Al", "Al", "Al", "Al", "N", "N", "N", "N", "N", "N", "N", "Al", "Al", "Al", "Al", "Al", "Al", "Al", "N", "N", "N", "N", "N", "N", "N", "Al", "Al", "Al", "Al", "Al", "Al", "Al", "N", "N", "N", "N", "N", "N", "N", "Al", "Al", "Al", "Al", "Al", "Al", "Al", "N", "N", "N", "N", "N", "N", "N", "Al", "Al", "Al", "Al", "Al", "Al", "Al", "N", "N", "N", "N", "N", "N", "N", "Al", "Al", "Al", "Al", "Al", "Al", "Al", "N", "N", "N", "N", "N", "N", "N", "Al", "Al", "Al", "Al", "Al", "Al", "Al", "N", "N", "N", "N", "N", "N", "N", "Al", "Al", "Al", "Al", "Al", "Al", "Al", "N", "N", "N", "N", "N", "N", "N", "Al", "Al", "Al", "Al", "Al", "Al", "Al", "Ag", "Ag", "Ag", "Ag", "Ag", "Mg", "Mg", "Mg", "Ag", "Mg", "Mg", "Mg", "Ag", "Ag", "Ag", "Mg", "Mg", "Mg", "Ag", "Ag", "Ag", "Mg", "Mg", "Mg", "Ag", "Ag", "Ag", "Mg", "Mg", "Mg"], "cartesian_positions_angstrom": [[-6.513, -2.776, -14.334], [-4.818, 1.912, -14.189], [-3.244, 6.425, -14.127], [-2.309, 0.961, -13.539], [-5.426, 4.575, -13.693], [-6.886, 0.008, -13.679], [-7.401, 2.616, -12.352], [-3.17, 3.656, -11.885], [-6.192, -1.919, -11.766], [-3.052, -1.748, -11.729], [-4.766, 0.894, -11.695], [-1.539, 2.77, -10.386], [-3.199, 5.344, -10.367], [-3.148, -0.042, -10.355], [-4.608, 2.628, -10.344], [-4.682, -2.635, -10.325], [-6.157, -0.01, -10.303], [-7.741, 2.685, -10.302], [-3.027, 1.771, -9.688], [-1.526, -0.895, -9.706], [-1.571, 4.559, -9.687], [-6.22, -3.605, -9.683], [-4.732, 4.424, -9.666], [-6.216, 1.8, -9.641], [-4.662, -0.903, -9.548], [-3.081, 1.783, -7.803], [-1.554, -0.9, -7.813], [-1.56, 4.502, -7.801], [-6.218, -3.585, -7.798], [-4.679, 4.465, -7.788], [-6.207, 1.793, -7.772], [-4.656, -0.898, -7.708], [-3.122, 5.379, -7.184], [-1.549, 2.704, -7.18], [-0.004, -0.001, -7.176], [-4.644, 2.676, -7.173], [-3.088, 0.001, -7.155], [-4.667, -2.706, -7.15], [-6.223, 0.006, -7.149], [-4.661, -2.698, -5.272], [-6.218, 0.0, -5.271], [-3.099, 0.001, -5.274], [-4.654, 2.684, -5.286], [-0.002, -0.0, -5.288], [-1.552, 2.694, -5.29], [-3.112, 5.38, -5.293], [-6.216, -3.588, -4.672], [-1.559, 4.484, -4.673], [-4.659, -0.898, -4.675], [-6.212, 1.795, -4.674], [-1.551, -0.9, -4.672], [-3.102, 1.794, -4.672], [-4.658, 4.478, -4.674], [-6.212, -3.586, -2.781], [-1.553, 4.483, -2.781], [-4.659, -0.897, -2.781], [-6.212, 1.793, -2.781], [-1.553, -0.897, -2.781], [-3.106, 1.793, -2.781], [-4.659, 4.483, -2.781], [-4.659, -2.69, -2.193], [-6.212, 0.0, -2.193], [-3.106, 0.0, -2.193], [-4.659, 2.69, -2.193], [0.0, 0.0, -2.193], [-1.553, 2.69, -2.193], [-3.106, 5.38, -2.193], [-4.659, -2.69, -0.294], [-6.212, 0.0, -0.294], [-3.106, 0.0, -0.294], [-4.659, 2.69, -0.294], [0.0, 0.0, -0.294], [-1.553, 2.69, -0.294], [-3.106, 5.38, -0.294], [-6.212, -3.586, 0.294], [-1.553, 4.483, 0.294], [-4.659, -0.897, 0.294], [-6.212, 1.793, 0.294], [-1.553, -0.897, 0.294], [-3.106, 1.793, 0.294], [-4.659, 4.483, 0.294], [-6.212, -3.586, 2.193], [-1.553, 4.483, 2.193], [-4.659, -0.897, 2.193], [-6.212, 1.793, 2.193], [-1.553, -0.897, 2.193], [-3.106, 1.793, 2.193], [-4.659, 4.483, 2.193], [-4.659, -2.69, 2.781], [-6.212, 0.0, 2.781], [-3.106, 0.0, 2.781], [-4.659, 2.69, 2.781], [0.0, 0.0, 2.781], [-1.553, 2.69, 2.781], [-3.106, 5.38, 2.781], [-4.656, -2.692, 4.69], [-6.211, 0.0, 4.697], [-3.107, 0.002, 4.691], [-4.658, 2.693, 4.69], [-0.0, -0.001, 4.69], [-1.551, 2.69, 4.691], [-3.109, 5.379, 4.691], [-6.209, -3.586, 5.256], [-1.558, 4.485, 5.257], [-4.657, -0.901, 5.257], [-6.208, 1.798, 5.257], [-1.555, -0.898, 5.255], [-3.106, 1.796, 5.256], [-4.659, 4.483, 5.268], [-6.208, -3.59, 7.172], [-3.104, 1.8, 7.173], [-1.557, -0.896, 7.172], [-4.658, -0.907, 7.18], [-1.562, 4.49, 7.18], [-6.2, 1.801, 7.18], [-4.658, 4.484, 7.201], [-6.21, 0.002, 7.702], [-3.108, 0.008, 7.721], [-1.545, 2.69, 7.721], [-0.004, -0.004, 7.722], [-4.665, -2.699, 7.75], [-4.646, 2.692, 7.75], [-3.111, 5.392, 7.749], [-6.21, 0.001, 9.626], [-3.128, 0.029, 9.643], [-1.517, 2.696, 9.644], [-1.566, 8.036, 9.644], [-4.674, -2.71, 9.716], [-4.634, 2.689, 9.718], [-3.116, 5.403, 9.712], [-1.542, 4.496, 10.215], [-4.672, -0.892, 10.222], [-6.21, 1.779, 10.221], [-3.05, 1.81, 10.285], [-6.227, -3.644, 10.29], [-1.597, -0.855, 10.288], [-4.66, 4.486, 10.279], [-6.177, -0.017, 12.514], [-1.518, 0.885, 12.644], [-3.484, -1.076, 12.587], [-6.597, 2.85, 12.603], [-2.233, 3.558, 12.577], [-2.45, 6.255, 13.328], [-5.702, -2.618, 13.357], [-4.16, 1.681, 13.381], [-4.623, 4.469, 14.08], [-6.7, 2.629, 15.292], [-3.605, -0.923, 15.272], [-2.029, 3.493, 15.241], [-5.635, -2.752, 16.221], [-2.597, 6.17, 16.159], [-4.112, 1.759, 16.254], [-4.634, 4.424, 17.044], [-6.194, -0.051, 16.865], [-1.508, 0.815, 16.872], [-2.011, 3.496, 17.968], [-3.612, -0.913, 18.037], [-6.701, 2.628, 18.088], [-5.631, -2.765, 19.033], [-2.576, 6.2, 18.954], [-4.13, 1.783, 19.068], [-4.631, 4.473, 19.871], [-6.196, -0.066, 19.644], [-1.532, 0.824, 19.651], [-1.972, 3.496, 20.792], [-3.595, -0.842, 20.972], [-6.739, 2.593, 21.133]]}, "structure_relaxed_in_r2scan": {"lattice_angstrom": [[-1.553, 8.069, 0.0], [-6.212, -5.38, 0.0], [-0.751, -4.596, 36.254]], "species": ["Ag", "Ag", "Ag", "Mg", "Ag", "Ag", "Mg", "Mg", "Mg", "Mg", "Mg", "N", "N", "N", "N", "N", "N", "N", "Al", "Al", "Al", "Al", "Al", "Al", "Al", "N", "N", "N", "N", "N", "N", "N", "Al", "Al", "Al", "Al", "Al", "Al", "Al", "N", "N", "N", "N", "N", "N", "N", "Al", "Al", "Al", "Al", "Al", "Al", "Al", "N", "N", "N", "N", "N", "N", "N", "Al", "Al", "Al", "Al", "Al", "Al", "Al", "N", "N", "N", "N", "N", "N", "N", "Al", "Al", "Al", "Al", "Al", "Al", "Al", "N", "N", "N", "N", "N", "N", "N", "Al", "Al", "Al", "Al", "Al", "Al", "Al", "N", "N", "N", "N", "N", "N", "N", "Al", "Al", "Al", "Al", "Al", "Al", "Al", "N", "N", "N", "N", "N", "N", "N", "Al", "Al", "Al", "Al", "Al", "Al", "Al", "N", "N", "N", "N", "N", "N", "N", "Al", "Al", "Al", "Al", "Al", "Al", "Al", "Ag", "Ag", "Ag", "Ag", "Ag", "Mg", "Mg", "Mg", "Ag", "Mg", "Mg", "Mg", "Ag", "Ag", "Ag", "Mg", "Mg", "Mg", "Ag", "Ag", "Ag", "Mg", "Mg", "Mg", "Ag", "Ag", "Ag", "Mg", "Mg", "Mg"], "cartesian_positions_angstrom": [[-6.54, -2.758, -14.361], [-4.851, 1.93, -14.215], [-3.258, 6.415, -14.16], [-2.332, 0.969, -13.601], [-5.462, 4.588, -13.705], [-6.905, 0.024, -13.69], [-7.464, 2.621, -12.37], [-3.181, 3.664, -11.961], [-6.194, -1.947, -11.794], [-3.039, -1.725, -11.758], [-4.787, 0.904, -11.726], [-1.529, 2.772, -10.331], [-3.197, 5.35, -10.327], [-3.146, -0.044, -10.302], [-4.607, 2.629, -10.298], [-4.684, -2.635, -10.283], [-6.156, -0.002, -10.253], [-7.741, 2.687, -10.267], [-3.029, 1.776, -9.692], [-1.527, -0.893, -9.701], [-1.57, 4.558, -9.689], [-6.218, -3.603, -9.68], [-4.726, 4.429, -9.673], [-6.214, 1.805, -9.642], [-4.663, -0.901, -9.55], [-3.081, 1.784, -7.78], [-1.551, -0.901, -7.786], [-1.56, 4.503, -7.777], [-6.216, -3.583, -7.773], [-4.676, 4.468, -7.769], [-6.207, 1.795, -7.749], [-4.655, -0.898, -7.69], [-3.12, 5.379, -7.189], [-1.548, 2.704, -7.187], [-0.003, 0.001, -7.18], [-4.644, 2.678, -7.182], [-3.087, 0.002, -7.163], [-4.664, -2.705, -7.156], [-6.221, 0.006, -7.158], [-4.66, -2.697, -5.262], [-6.216, 0.002, -5.263], [-3.098, 0.002, -5.266], [-4.651, 2.685, -5.277], [-0.002, 0.0, -5.277], [-1.551, 2.696, -5.28], [-3.111, 5.38, -5.282], [-6.216, -3.587, -4.679], [-1.557, 4.486, -4.68], [-4.658, -0.897, -4.684], [-6.21, 1.796, -4.682], [-1.551, -0.899, -4.679], [-3.1, 1.794, -4.68], [-4.658, 4.478, -4.681], [-6.212, -3.586, -2.781], [-1.553, 4.483, -2.781], [-4.659, -0.897, -2.781], [-6.212, 1.793, -2.781], [-1.553, -0.897, -2.781], [-3.106, 1.793, -2.781], [-4.659, 4.483, -2.781], [-4.659, -2.69, -2.193], [-6.212, 0.0, -2.193], [-3.106, 0.0, -2.193], [-4.659, 2.69, -2.193], [0.0, 0.0, -2.193], [-1.553, 2.69, -2.193], [-3.106, 5.38, -2.193], [-4.659, -2.69, -0.294], [-6.212, 0.0, -0.294], [-3.106, 0.0, -0.294], [-4.659, 2.69, -0.294], [0.0, 0.0, -0.294], [-1.553, 2.69, -0.294], [-3.106, 5.38, -0.294], [-6.212, -3.586, 0.294], [-1.553, 4.483, 0.294], [-4.659, -0.897, 0.294], [-6.212, 1.793, 0.294], [-1.553, -0.897, 0.294], [-3.106, 1.793, 0.294], [-4.659, 4.483, 0.294], [-6.212, -3.586, 2.193], [-1.553, 4.483, 2.193], [-4.659, -0.897, 2.193], [-6.212, 1.793, 2.193], [-1.553, -0.897, 2.193], [-3.106, 1.793, 2.193], [-4.659, 4.483, 2.193], [-4.659, -2.69, 2.781], [-6.212, 0.0, 2.781], [-3.106, 0.0, 2.781], [-4.659, 2.69, 2.781], [0.0, 0.0, 2.781], [-1.553, 2.69, 2.781], [-3.106, 5.38, 2.781], [-4.656, -2.692, 4.679], [-6.211, -0.001, 4.684], [-3.107, -0.0, 4.68], [-4.656, 2.691, 4.679], [0.001, -0.002, 4.68], [-1.55, 2.689, 4.68], [-3.108, 5.379, 4.679], [-6.208, -3.588, 5.269], [-1.557, 4.483, 5.269], [-4.656, -0.903, 5.27], [-6.206, 1.796, 5.268], [-1.554, -0.898, 5.269], [-3.105, 1.794, 5.269], [-4.658, 4.482, 5.276], [-6.204, -3.592, 7.166], [-3.102, 1.796, 7.166], [-1.557, -0.897, 7.166], [-4.655, -0.908, 7.172], [-1.562, 4.483, 7.168], [-6.202, 1.798, 7.168], [-4.657, 4.481, 7.18], [-6.212, -0.002, 7.729], [-3.106, 0.006, 7.761], [-1.543, 2.685, 7.757], [-0.002, -0.006, 7.755], [-4.658, -2.701, 7.779], [-4.647, 2.691, 7.776], [-3.112, 5.386, 7.773], [-6.217, 0.0, 9.617], [-3.12, 0.024, 9.659], [-1.521, 2.688, 9.651], [-1.56, 8.045, 9.65], [-4.656, -2.706, 9.7], [-4.64, 2.698, 9.694], [-3.12, 5.397, 9.689], [-1.55, 4.493, 10.25], [-4.679, -0.889, 10.254], [-6.202, 1.78, 10.248], [-3.068, 1.817, 10.33], [-6.211, -3.629, 10.32], [-1.583, -0.87, 10.318], [-4.65, 4.483, 10.33], [-6.217, -0.02, 12.514], [-1.557, 0.903, 12.591], [-3.517, -1.103, 12.591], [-6.625, 2.872, 12.597], [-2.352, 3.596, 12.568], [-2.49, 6.28, 13.339], [-5.736, -2.621, 13.355], [-4.194, 1.679, 13.354], [-4.655, 4.471, 14.193], [-6.715, 2.625, 15.306], [-3.605, -0.907, 15.292], [-2.026, 3.509, 15.251], [-5.633, -2.742, 16.206], [-2.596, 6.178, 16.187], [-4.117, 1.771, 16.246], [-4.642, 4.432, 17.097], [-6.192, -0.053, 16.96], [-1.507, 0.827, 16.971], [-2.016, 3.499, 18.029], [-3.623, -0.904, 18.111], [-6.714, 2.633, 18.162], [-5.636, -2.755, 19.097], [-2.57, 6.199, 19.032], [-4.118, 1.79, 19.128], [-4.632, 4.476, 19.942], [-6.175, -0.054, 19.748], [-1.515, 0.821, 19.758], [-1.971, 3.497, 20.88], [-3.602, -0.851, 21.043], [-6.739, 2.602, 21.194]]}}, {"contact_face": "(111)", "contact_strains_percent": [-0.2, -0.2], "area_angstrom2": 75.2, "formula": "Ag29Al81Mg28N81", "electron_barrier_eV": 2.42, "hole_barrier_eV": 3.19, "interface_energy_J_per_m2": 1.92, "rough_electron_barrier_at_the_opposite_face_eV": 2.6, "k_mesh": [4, 4, 1], "largest_force_eV_per_angstrom": 0.259, "relaxation_settled": false, "thickest_mixed_layer_angstrom": 0.0, "contact_atoms": 57, "contact_atoms_over_3.6_angstrom_from_the_semiconductors": 38, "structure_from_the_learned_potential": {"lattice_angstrom": [[9.318, 0.0, 0.0], [-4.659, 8.069, 0.0], [1.853, -2.833, 36.887]], "species": ["Ag", "Ag", "Ag", "Mg", "Ag", "Ag", "Ag", "Ag", "Ag", "Ag", "Mg", "Mg", "Mg", "Mg", "Mg", "Mg", "Mg", "N", "N", "N", "N", "N", "N", "N", "N", "N", "Al", "Al", "Al", "Al", "Al", "Al", "Al", "Al", "Al", "N", "N", "N", "N", "N", "N", "N", "N", "N", "Al", "Al", "Al", "Al", "Al", "Al", "Al", "Al", "Al", "N", "N", "N", "N", "N", "N", "N", "N", "N", "Al", "Al", "Al", "Al", "Al", "Al", "Al", "Al", "Al", "N", "N", "N", "N", "N", "N", "N", "N", "N", "Al", "Al", "Al", "Al", "Al", "Al", "Al", "Al", "Al", "N", "N", "N", "N", "N", "N", "N", "N", "N", "Al", "Al", "Al", "Al", "Al", "Al", "Al", "Al", "Al", "N", "N", "N", "N", "N", "N", "N", "N", "N", "Al", "Al", "Al", "Al", "Al", "Al", "Al", "Al", "Al", "N", "N", "N", "N", "N", "N", "N", "N", "N", "Al", "Al", "Al", "Al", "Al", "Al", "Al", "Al", "Al", "N", "N", "N", "N", "N", "N", "N", "N", "N", "Al", "Al", "Al", "Al", "Al", "Al", "Al", "Al", "Al", "N", "N", "N", "N", "N", "N", "N", "N", "N", "Al", "Al", "Al", "Al", "Al", "Al", "Al", "Al", "Al", "Ag", "Ag", "Ag", "Ag", "Ag", "Ag", "Mg", "Mg", "Mg", "Mg", "Ag", "Ag", "Mg", "Mg", "Mg", "Mg", "Ag", "Ag", "Ag", "Ag", "Mg", "Mg", "Mg", "Mg", "Ag", "Ag", "Ag", "Ag", "Mg", "Mg", "Mg", "Mg", "Ag", "Ag", "Ag", "Ag", "Mg", "Mg", "Mg", "Mg"], "cartesian_positions_angstrom": [[7.778, 2.041, -15.267], [5.464, 6.109, -14.679], [0.608, 6.079, -14.518], [0.583, 0.697, -14.314], [-1.63, 4.572, -14.202], [5.64, 0.704, -14.187], [3.049, 4.829, -14.187], [3.072, 1.89, -14.037], [5.356, 3.452, -13.256], [0.732, 3.38, -13.275], [7.689, 2.247, -12.36], [1.546, 6.317, -11.924], [4.734, 6.222, -11.947], [-1.514, 5.98, -11.935], [4.658, 0.948, -11.753], [3.072, 3.56, -11.732], [1.561, 0.961, -11.697], [3.105, 5.387, -10.449], [-3.083, 5.431, -10.387], [-0.028, 5.434, -10.379], [-4.587, 8.049, -10.378], [3.107, 0.027, -10.365], [1.492, 8.041, -10.372], [4.607, 2.649, -10.31], [1.602, 2.657, -10.299], [7.755, 2.649, -10.302], [3.116, 7.227, -9.722], [-1.557, 4.433, -9.71], [1.483, 4.475, -9.694], [4.725, 4.464, -9.699], [-0.023, 1.799, -9.674], [6.223, 1.79, -9.669], [-3.08, 7.162, -9.619], [-0.023, 7.166, -9.615], [3.11, 1.789, -9.537], [3.108, 7.178, -7.839], [1.546, 4.489, -7.821], [4.666, 4.484, -7.824], [-1.555, 4.477, -7.818], [0.003, 1.788, -7.794], [6.206, 1.786, -7.791], [-3.093, 7.174, -7.764], [-0.012, 7.174, -7.761], [3.106, 1.784, -7.708], [3.107, 5.384, -7.199], [7.763, 2.685, -7.18], [9.316, -0.0, -7.171], [1.557, 8.067, -7.17], [-3.1, 5.372, -7.17], [-0.01, 5.372, -7.169], [1.54, 2.697, -7.156], [4.67, 2.695, -7.153], [-1.553, 8.062, -7.113], [-0.003, -0.003, -5.29], [-1.554, 2.688, -5.294], [-3.106, 5.375, -5.289], [3.105, -0.004, -5.252], [1.547, 2.694, -5.28], [-0.002, 5.375, -5.289], [6.215, -0.004, -5.289], [4.664, 2.694, -5.278], [3.106, 5.38, -5.308], [3.106, 7.17, -4.673], [6.214, 1.791, -4.671], [4.657, 4.486, -4.671], [-3.111, 7.168, -4.666], [-0.003, 1.792, -4.671], [-1.554, 4.479, -4.671], [0.004, 7.168, -4.666], [3.105, 1.798, -4.668], [1.554, 4.486, -4.672], [3.106, 7.173, -2.781], [6.212, 1.793, -2.781], [4.659, 4.483, -2.781], [-3.106, 7.173, -2.781], [0.0, 1.793, -2.781], [-1.553, 4.483, -2.781], [0.0, 7.173, -2.781], [3.106, 1.793, -2.781], [1.553, 4.483, -2.781], [0.0, 0.0, -2.193], [-1.553, 2.69, -2.193], [-3.106, 5.38, -2.193], [3.106, 0.0, -2.193], [1.553, 2.69, -2.193], [0.0, 5.38, -2.193], [6.212, 0.0, -2.193], [4.659, 2.69, -2.193], [3.106, 5.38, -2.193], [0.0, 0.0, -0.294], [-1.553, 2.69, -0.294], [-3.106, 5.38, -0.294], [3.106, 0.0, -0.294], [1.553, 2.69, -0.294], [0.0, 5.38, -0.294], [6.212, 0.0, -0.294], [4.659, 2.69, -0.294], [3.106, 5.38, -0.294], [3.106, 7.173, 0.294], [6.212, 1.793, 0.294], [4.659, 4.483, 0.294], [-3.106, 7.173, 0.294], [0.0, 1.793, 0.294], [-1.553, 4.483, 0.294], [0.0, 7.173, 0.294], [3.106, 1.793, 0.294], [1.553, 4.483, 0.294], [3.106, 7.173, 2.193], [6.212, 1.793, 2.193], [4.659, 4.483, 2.193], [-3.106, 7.173, 2.193], [0.0, 1.793, 2.193], [-1.553, 4.483, 2.193], [0.0, 7.173, 2.193], [3.106, 1.793, 2.193], [1.553, 4.483, 2.193], [0.0, 0.0, 2.781], [-1.553, 2.69, 2.781], [-3.106, 5.38, 2.781], [3.106, 0.0, 2.781], [1.553, 2.69, 2.781], [0.0, 5.38, 2.781], [6.212, 0.0, 2.781], [4.659, 2.69, 2.781], [3.106, 5.38, 2.781], [0.001, 0.004, 4.692], [-1.55, 2.689, 4.691], [-3.107, 5.379, 4.692], [3.104, 0.002, 4.695], [1.55, 2.689, 4.689], [-0.0, 5.377, 4.695], [6.213, 0.002, 4.69], [4.657, 2.693, 4.694], [3.107, 5.377, 4.694], [3.109, 7.173, 5.253], [6.214, 1.797, 5.253], [4.661, 4.485, 5.267], [-3.11, 7.171, 5.257], [0.002, 1.795, 5.268], [-1.557, 4.481, 5.257], [0.001, 7.174, 5.249], [3.102, 1.799, 5.258], [1.555, 4.478, 5.258], [0.002, 7.174, 7.171], [3.112, 7.175, 7.168], [6.216, 1.799, 7.168], [-1.558, 4.482, 7.179], [-3.11, 7.17, 7.178], [1.555, 4.473, 7.18], [3.098, 1.803, 7.178], [4.663, 4.487, 7.2], [0.003, 1.796, 7.199], [0.001, 5.373, 7.7], [3.1, 0.006, 7.696], [6.222, 0.008, 7.704], [4.661, 2.682, 7.728], [3.098, 5.387, 7.728], [-1.555, 2.691, 7.744], [-0.001, -0.0, 7.741], [-3.097, 5.385, 7.746], [1.552, 2.691, 7.769], [-0.0, 5.389, 9.63], [1.556, 8.073, 9.627], [-1.547, 8.068, 9.622], [4.658, 2.675, 9.657], [3.09, 5.388, 9.656], [-1.559, 2.694, 9.686], [4.659, 8.064, 9.68], [-3.085, 5.39, 9.709], [1.549, 2.689, 9.746], [0.007, 7.182, 10.104], [4.643, 4.477, 10.174], [6.217, 1.781, 10.286], [-1.527, 4.482, 10.274], [3.098, 7.186, 10.28], [1.54, 4.506, 10.29], [3.119, 1.772, 10.282], [-3.094, 7.196, 10.268], [-0.025, 1.78, 10.291], [0.041, 4.655, 12.564], [2.554, 0.329, 12.525], [7.308, 0.614, 12.57], [4.838, 1.902, 12.66], [2.541, 5.891, 12.636], [5.085, 4.697, 12.702], [2.506, 3.218, 13.279], [7.239, 3.203, 13.347], [4.874, 7.326, 13.268], [0.313, 7.308, 13.505], [0.228, 1.893, 14.226], [-2.085, 5.946, 14.232], [0.318, 4.625, 15.314], [2.674, 0.623, 15.255], [7.224, 0.535, 15.314], [4.856, 4.57, 15.362], [0.252, 7.275, 16.372], [2.556, 3.238, 16.297], [4.999, 7.323, 16.116], [7.286, 3.276, 16.236], [0.241, 1.894, 17.127], [-2.077, 5.928, 17.115], [4.941, 1.928, 17.026], [2.622, 5.951, 17.072], [2.653, 0.587, 18.062], [0.281, 4.607, 18.158], [7.164, 0.556, 18.12], [4.898, 4.543, 18.173], [7.271, 3.259, 19.134], [4.921, 7.301, 18.903], [2.56, 3.253, 19.169], [0.237, 7.23, 19.241], [0.242, 1.888, 19.919], [-2.154, 5.917, 19.898], [4.927, 1.912, 19.832], [2.641, 5.94, 19.894], [4.833, 4.452, 21.145], [7.16, 0.551, 20.938], [0.319, 4.627, 21.204], [2.677, 0.623, 20.902]]}, "structure_relaxed_in_r2scan": {"lattice_angstrom": [[9.318, 0.0, 0.0], [-4.659, 8.069, 0.0], [2.179, -2.217, 36.993]], "species": ["Ag", "Ag", "Ag", "Mg", "Ag", "Ag", "Ag", "Ag", "Ag", "Ag", "Mg", "Mg", "Mg", "Mg", "Mg", "Mg", "Mg", "N", "N", "N", "N", "N", "N", "N", "N", "N", "Al", "Al", "Al", "Al", "Al", "Al", "Al", "Al", "Al", "N", "N", "N", "N", "N", "N", "N", "N", "N", "Al", "Al", "Al", "Al", "Al", "Al", "Al", "Al", "Al", "N", "N", "N", "N", "N", "N", "N", "N", "N", "Al", "Al", "Al", "Al", "Al", "Al", "Al", "Al", "Al", "N", "N", "N", "N", "N", "N", "N", "N", "N", "Al", "Al", "Al", "Al", "Al", "Al", "Al", "Al", "Al", "N", "N", "N", "N", "N", "N", "N", "N", "N", "Al", "Al", "Al", "Al", "Al", "Al", "Al", "Al", "Al", "N", "N", "N", "N", "N", "N", "N", "N", "N", "Al", "Al", "Al", "Al", "Al", "Al", "Al", "Al", "Al", "N", "N", "N", "N", "N", "N", "N", "N", "N", "Al", "Al", "Al", "Al", "Al", "Al", "Al", "Al", "Al", "N", "N", "N", "N", "N", "N", "N", "N", "N", "Al", "Al", "Al", "Al", "Al", "Al", "Al", "Al", "Al", "N", "N", "N", "N", "N", "N", "N", "N", "N", "Al", "Al", "Al", "Al", "Al", "Al", "Al", "Al", "Al", "Ag", "Ag", "Ag", "Ag", "Ag", "Ag", "Mg", "Mg", "Mg", "Mg", "Ag", "Ag", "Mg", "Mg", "Mg", "Mg", "Ag", "Ag", "Ag", "Ag", "Mg", "Mg", "Mg", "Mg", "Ag", "Ag", "Ag", "Ag", "Mg", "Mg", "Mg", "Mg", "Ag", "Ag", "Ag", "Ag", "Mg", "Mg", "Mg", "Mg"], "cartesian_positions_angstrom": [[7.596, 1.599, -15.204], [5.391, 5.638, -15.332], [0.745, 5.464, -14.875], [0.405, 0.087, -14.22], [-1.727, 4.266, -14.22], [5.436, 0.046, -14.199], [3.212, 4.434, -14.255], [2.919, 1.43, -14.125], [5.304, 2.779, -13.482], [0.765, 2.986, -13.44], [7.712, 2.291, -12.263], [2.548, 6.667, -12.382], [5.788, 5.36, -12.375], [-0.369, 5.544, -12.327], [4.69, 0.815, -11.674], [3.109, 3.538, -11.704], [1.525, 0.846, -11.65], [3.085, 5.372, -10.382], [-3.128, 5.377, -10.303], [-0.04, 5.382, -10.276], [-4.578, 8.115, -10.228], [3.121, 0.048, -10.291], [1.527, 8.068, -10.318], [4.603, 2.656, -10.257], [1.611, 2.669, -10.271], [7.761, 2.664, -10.23], [3.146, 7.209, -9.709], [-1.584, 4.464, -9.715], [1.503, 4.503, -9.701], [4.669, 4.496, -9.674], [-0.006, 1.826, -9.628], [6.223, 1.806, -9.643], [-3.084, 7.13, -9.65], [-0.005, 7.131, -9.643], [3.105, 1.786, -9.523], [3.11, 7.174, -7.798], [1.55, 4.488, -7.785], [4.649, 4.486, -7.771], [-1.566, 4.482, -7.775], [0.006, 1.808, -7.73], [6.205, 1.79, -7.746], [-3.087, 7.16, -7.748], [-0.003, 7.169, -7.751], [3.101, 1.789, -7.673], [3.098, 5.386, -7.188], [7.761, 2.698, -7.174], [9.327, -0.0, -7.195], [1.557, 8.063, -7.18], [-3.107, 5.371, -7.171], [-0.012, 5.369, -7.184], [1.544, 2.708, -7.147], [4.665, 2.698, -7.154], [-1.55, 8.053, -7.14], [0.002, -0.001, -5.28], [-1.557, 2.69, -5.269], [-3.109, 5.375, -5.267], [3.107, -0.004, -5.251], [1.551, 2.695, -5.254], [-0.002, 5.377, -5.275], [6.212, -0.003, -5.275], [4.663, 2.693, -5.259], [3.102, 5.383, -5.278], [3.109, 7.175, -4.687], [6.213, 1.791, -4.682], [4.655, 4.484, -4.681], [-3.108, 7.17, -4.683], [-0.004, 1.792, -4.686], [-1.554, 4.481, -4.683], [0.002, 7.168, -4.681], [3.107, 1.795, -4.681], [1.551, 4.486, -4.681], [3.106, 7.173, -2.781], [6.212, 1.793, -2.781], [4.659, 4.483, -2.781], [-3.106, 7.173, -2.781], [0.0, 1.793, -2.781], [-1.553, 4.483, -2.781], [0.0, 7.173, -2.781], [3.106, 1.793, -2.781], [1.553, 4.483, -2.781], [0.0, 0.0, -2.193], [-1.553, 2.69, -2.193], [-3.106, 5.38, -2.193], [3.106, 0.0, -2.193], [1.553, 2.69, -2.193], [0.0, 5.38, -2.193], [6.212, 0.0, -2.193], [4.659, 2.69, -2.193], [3.106, 5.38, -2.193], [0.0, 0.0, -0.294], [-1.553, 2.69, -0.294], [-3.106, 5.38, -0.294], [3.106, 0.0, -0.294], [1.553, 2.69, -0.294], [0.0, 5.38, -0.294], [6.212, 0.0, -0.294], [4.659, 2.69, -0.294], [3.106, 5.38, -0.294], [3.106, 7.173, 0.294], [6.212, 1.793, 0.294], [4.659, 4.483, 0.294], [-3.106, 7.173, 0.294], [0.0, 1.793, 0.294], [-1.553, 4.483, 0.294], [0.0, 7.173, 0.294], [3.106, 1.793, 0.294], [1.553, 4.483, 0.294], [3.106, 7.173, 2.193], [6.212, 1.793, 2.193], [4.659, 4.483, 2.193], [-3.106, 7.173, 2.193], [0.0, 1.793, 2.193], [-1.553, 4.483, 2.193], [0.0, 7.173, 2.193], [3.106, 1.793, 2.193], [1.553, 4.483, 2.193], [0.0, 0.0, 2.781], [-1.553, 2.69, 2.781], [-3.106, 5.38, 2.781], [3.106, 0.0, 2.781], [1.553, 2.69, 2.781], [0.0, 5.38, 2.781], [6.212, 0.0, 2.781], [4.659, 2.69, 2.781], [3.106, 5.38, 2.781], [0.001, 0.0, 4.68], [-1.552, 2.691, 4.682], [-3.109, 5.377, 4.677], [3.106, 0.004, 4.681], [1.55, 2.689, 4.679], [0.003, 5.376, 4.68], [6.214, 0.001, 4.676], [4.66, 2.691, 4.684], [3.109, 5.379, 4.686], [3.107, 7.175, 5.272], [6.214, 1.793, 5.272], [4.662, 4.483, 5.282], [-3.107, 7.17, 5.264], [0.0, 1.793, 5.278], [-1.555, 4.483, 5.268], [0.004, 7.172, 5.26], [3.103, 1.8, 5.273], [1.556, 4.478, 5.276], [0.009, 7.172, 7.152], [3.107, 7.178, 7.173], [6.216, 1.791, 7.173], [-1.554, 4.483, 7.166], [-3.107, 7.168, 7.158], [1.557, 4.472, 7.182], [3.098, 1.805, 7.176], [4.664, 4.483, 7.194], [-0.001, 1.792, 7.183], [-0.0, 5.38, 7.734], [3.108, -0.002, 7.713], [6.213, 0.0, 7.762], [4.663, 2.679, 7.764], [3.103, 5.388, 7.757], [-1.555, 2.693, 7.768], [0.007, -0.004, 7.766], [-3.093, 5.387, 7.767], [1.542, 2.683, 7.795], [-0.001, 5.395, 9.623], [1.545, 8.063, 9.666], [-1.54, 8.061, 9.587], [4.659, 2.677, 9.672], [3.101, 5.387, 9.66], [-1.563, 2.704, 9.664], [4.675, 8.056, 9.66], [-3.084, 5.391, 9.69], [1.528, 2.675, 9.732], [-0.013, 7.178, 10.235], [4.65, 4.478, 10.209], [6.23, 1.783, 10.336], [-1.522, 4.481, 10.314], [3.114, 7.193, 10.315], [1.544, 4.498, 10.283], [3.109, 1.76, 10.275], [-3.079, 7.205, 10.318], [-0.055, 1.763, 10.342], [0.297, 4.938, 12.541], [2.961, 0.323, 12.479], [7.668, 0.739, 12.529], [5.141, 2.122, 12.826], [2.958, 5.941, 12.757], [5.633, 4.949, 12.542], [2.598, 3.212, 13.178], [7.635, 3.295, 13.242], [5.222, 7.524, 13.281], [0.692, 7.48, 13.434], [0.464, 1.97, 14.429], [-1.734, 6.076, 14.34], [0.628, 4.735, 15.301], [2.959, 0.742, 15.216], [7.481, 0.616, 15.286], [5.068, 4.675, 15.189], [0.493, 7.364, 16.273], [2.813, 3.329, 16.206], [5.295, 7.406, 16.129], [7.55, 3.404, 16.047], [0.506, 2.013, 17.208], [-1.806, 6.038, 17.177], [5.191, 2.029, 17.031], [2.87, 6.042, 17.073], [2.888, 0.694, 18.055], [0.563, 4.754, 18.202], [7.422, 0.605, 18.056], [5.119, 4.681, 18.073], [7.509, 3.344, 18.851], [5.206, 7.397, 18.987], [2.831, 3.352, 19.103], [0.479, 7.379, 19.158], [0.5, 2.059, 20.001], [-1.818, 5.95, 20.016], [5.182, 2.072, 19.898], [2.857, 6.049, 19.906], [5.086, 4.678, 21.04], [7.445, 0.667, 20.831], [0.639, 4.771, 21.272], [2.895, 0.627, 20.855]]}}], "notes_on_the_results": {"notes": ["the relaxation of cell 2 stopped before it had settled, so those values aren't a fully relaxed interface's"]}, "run_times": ["structure search with the learned potential PET-MAD, 2 runs (167 to 219 atoms): 689 to 1,092 s each on 16 vCPUs (AMD EPYC).", "r²SCAN relaxation in our DFT code, 2 runs (167 to 219 atoms): 161 to 1,182 s each on 16 vCPUs (Intel Xeon).", "r²SCAN single point in our DFT code (167 atoms): 839 s on 16 vCPUs (Intel Xeon).", "r²SCAN single point in our DFT code (219 atoms): 632 s on 16 vCPUs (Intel Xeon)."]}